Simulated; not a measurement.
{"formula": "K5Na(S2O6)2Cl2", "space_group": "P4/mnc", "property": "relaxed structure and formation energy", "method": {"name": "r²SCAN", "program": "dft", "known_error": "On oxides and halides in our tests, it missed measured formation enthalpies by 0.07 eV per atom and volumes by 1% on average. Its competing phases and elements may have used any of our builds. Put on one zero, their energies agreed within 0.13 meV per atom in nine of ten, but about one magnetic run in fifty ended in another state."}, "notes": ["The hull is built from a list of measured and predicted phases of these elements, in the same method. Most of those were relaxed by a learned potential and then loosely by DFT, which in a few left the potential's cell as it was.", "A label such as K1 counts that element's sites, in the structure's order.", "Our list of phases has no other structure of this formula, so none was compared.", "The gap in r²SCAN is typically 20 to 30% too narrow, by our tests."], "caution": "Some of these results are doubtful; see the notes after them.", "values": {"formation_energy_eV_per_atom": -1.847, "energy_above_hull_meV_per_atom": 18, "cohesive_energy_eV_per_atom": 4.09, "band_gap_eV": 6.26, "gap_is_direct": true, "least_direct_gap_eV": 6.26, "density_g_per_cm3": 2.42, "volume_Å3_per_atom": 17.45, "magnetic_order": "none", "dimensions_of_bonding": 3, "is_polar": false, "nearest_neighbours_Å": {"S–O": 1.46, "Na–O": 2.33, "Na–Cl": 2.72, "K–O": 2.84, "K–Cl": 3.06}, "neighbours": {"K1": "2 Cl at 3.06 Å and 8 O at 3.20 Å", "K2": "8 O at 2.84 to 3.49 Å and 2 Cl at 3.12 Å", "Na": "4 O at 2.33 Å and 2 Cl at 2.72 Å [NaO₄Cl₂ octahedron]", "S": "3 O at 1.46 Å and 1 S at 2.14 Å", "Cl": "1 Na at 2.72 Å and 5 K (1 at 3.06 and 4 at 3.12 Å)", "O1": "1 S at 1.46 Å, 1 Na at 2.33 Å and 2 K at 3.15 Å", "O2": "1 S at 1.46 Å and 4 K at 2.84 to 3.49 Å"}, "shortest_distances_of_other_pairs_Å": {"K–S": 3.68}, "lowest_mixture_of_other_formulas": [{"formula": "K2S2O7", "space_group": "C2/c", "share_of_atoms": 0.306, "formation_energy_eV_per_atom": -1.808, "structure_is_from": "the Materials Project"}, {"formula": "KNaS2O7", "space_group": "P-1", "share_of_atoms": 0.306, "formation_energy_eV_per_atom": -1.783, "structure_is_from": "the Materials Project"}, {"formula": "K3Na(SO4)2", "space_group": "P-3m1", "share_of_atoms": 0.194, "formation_energy_eV_per_atom": -2.032, "structure_is_from": "the Materials Project"}, {"formula": "KCl", "space_group": "Fm-3m", "share_of_atoms": 0.167, "formation_energy_eV_per_atom": -2.238, "structure_is_from": "the Materials Project"}, {"formula": "S", "share_of_atoms": 0.028}], "energy_above_that_mixture_meV_per_atom": 18}, "measured": ["Measured: volume 17.61 Å³/atom (diffraction)."], "structure": {"cell": {"a": 8.511, "c": 11.563}, "sites": [["K", "2a", 0, 0, 0], ["K", "8g", 0.1843, 0.6843, 0.25], ["Na", "2b", 0, 0, 0.5], ["S", "8h", 0.1039, 0.4288, 0], ["Cl", "4e", 0, 0, 0.2644], ["O", "8h", 0.2299, 0.5451, 0], ["O", "16i", 0.0926, 0.3355, 0.1058]], "relaxed_in": "r²SCAN", "before_relaxation": {"source": "a calculated one from the Materials Project", "space_group": "P4/mnc", "cell": {"a": 8.742, "c": 11.774}, "sites": [["K", "2a", 0, 0, 0], ["K", "8g", 0.1884, 0.6884, 0.25], ["Na", "2b", 0, 0, 0.5], ["S", "8h", 0.0997, 0.4254, 0], ["Cl", "4e", 0, 0, 0.264], ["O", "8h", 0.2285, 0.5331, 0], ["O", "16i", 0.0845, 0.3342, 0.1047]]}}, "notes_on_the_results": {"notes": ["A learned potential took the relaxation's first steps, and DFT finished it. Its relaxation looked for no distortion of lower symmetry, except any that an order of spins or orbitals brings. A separate calculation of its harmonic phonons, in the same method, gave an imaginary mode. That may mean that the crystal would distort at 0 K. These values are for the structure as given.", "Through its 2 Cl and 4 O, Na shares corners with 4 S. Through its 3 O, S shares a corner with 1 Na. That count leaves out K.", "The formation energy is relative to bcc K, bcc Na, orthorhombic S₈, Cl₂ molecules and O₂ molecules.", "The relaxed crystal is itself among the listed phases, one from the Materials Project, and the Materials Project or the COD lists a sample in its space group.", "No moments survive from a start with parallel spins.", "The band gap is direct, at a point near k = (0.11, 0.11, 0). The valence bands are as high at Γ, to within 0.01 eV. Here k is in the reciprocal axes of the conventional cell."]}, "run_times": {"relaxation_and_ground_state": ["The learned potential PET-MAD, first guess at the structure, which DFT may not use (48 atoms): 16 s on 4 vCPUs (AMD EPYC).", "r²SCAN single point, 2 runs (48 atoms): 13 s (54 k-points) and 16 s (18 k-points, spin-polarised) on 16 vCPUs (AMD EPYC).", "r²SCAN relaxation (48 atoms, 18 k-points, 6 steps): 19 s on 16 vCPUs (AMD EPYC).", "r²SCAN single point with band energies, 4 runs (48 atoms, 18 k-points): from 16 s (bands at 15 k-points) to 18 s (bands at 13 k-points) on 16 vCPUs (AMD EPYC), summing to 68 s.", "Together these used 32 vCPU-minutes."]}}